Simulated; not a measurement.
{"conductor": "CuAl2 (θ phase)", "space_group": "I4/mcm (140)", "shape": "a free-standing (110) film with both faces ending in Al that, as cut, lies 1.35 Å above the next layer, of Al", "atoms_in_the_bare_cut's_repeat": "Al10Cu4", "cover_on_the_upper_face": "N", "nominal_thickness_nm_at_r²SCAN's_lattice": 0.99, "series": ["The (110) films of CuAl2 (θ phase) with both faces ending in Al that, as cut, lies 1.35 Å above the next layer, of Al, with N on the upper face", "Covers on the 0.99 nm (110) film of CuAl2 (θ phase) with both faces ending in Al that, as cut, lies 1.35 Å above the next layer, of Al"], "about": "The ballistic conductance counts the channels that are open along the current, with the atoms at rest. It's the most that this perfect periodic structure could pass, with ideal contacts, and isn't a resistivity: a real line conducts far less once it's longer than a mean free path, and roughness can scatter its surface's states most.", "method": "Plane-wave PAW DFT in VASP, in r²SCAN, PBEsol and RPBE, at 450 eV, with the datasets N, Al and Cu, about 13 Å of vacuum and no dipole correction. The structure is r²SCAN's, and in PBEsol and RPBE it's scaled evenly to that method's own bulk volume, without being relaxed again. The self-consistent run, which gives the work function, has a Gaussian smearing of 0.06 eV, and k-points that span 60 Å or more. In its fixed potential we took the bands and their slopes at 120 k-points in r²SCAN. Our own script then continued each level linearly across its cell of that mesh, found the chemical potential at 300 K, and averaged the number of open channels over the electrons' energies. The bulk's values are calculated likewise, along the same direction. The nominal thickness is that of a layer that holds the conductor's atoms at the bulk's mean volume for an atom. The adsorption energy is over the bare film and half of a molecule of N2, at 0 K and with no zero-point energy, so a negative one binds. 1 fΩ m² is 10⁻¹⁵ Ω m², and one quantum is 77.5 µS.", "structure_found_by": "It's a flat cut through the crystal. It keeps r²SCAN's bulk lattice along its plane, in the shortest repeat. PBEsol relaxed all its atoms, both as cut and from a shaken start with no symmetry. The shaken one ended no lower, to within 6 meV, so r²SCAN then relaxed the other. Longer repeats and other packings weren't searched, so it needn't be the lowest form, and a real film might reconstruct or break up. One N atom in each repeat was then set on the upper face at 6 places in turn, and the whole film was shaken and relaxed in PBEsol. Those ended up to 0.02 eV apart, and r²SCAN relaxed the lowest, in any symmetry that it nearly had and that cost it no energy. Other coverages, other orders and starts beneath the face weren't tried. The cover has one atom in each repeat of the bare film, or 4.9 per nm². It's perfectly ordered, so it changes the bands but scatters nothing. Its atoms lie 4.8 Å apart, in rows that are 4.2 Å apart and run at 0° to [001] and 61° to [1-1-1]. r²SCAN's relaxation has 0.1 eV of smearing, and k-points that span 40 Å or more. With those it also tried a start with parallel moments and one with mixed signs. No moment of 0.1 μB stayed that lowers the cell by 3 meV, so the final runs start with no spin.", "tests": "Our sums gave free electrons' exact conductance within 1% in one, two and three dimensions, but they can miscount at a node or a small gap, usually upwards, unless the mesh there is very fine. Several metals' bulk conductances are within about 1% of those that a second code, our DFT code, gave by another method, and CoSi's and CuAl2's within 3%. A finer mesh moved most tested bulks' by at most about 1%. In seven films, of Cu, Ru, Mo, NiAl, MoP, CoSi and NbAs, a cutoff of 600 eV, 5 Å more vacuum, denser k-points or a finer mesh for the bands moved r²SCAN's conductance by at most 1.1%, its excess energy by 0.4% and its work function by 0.03 eV (0.7%). ", "lab_check": "The conductance hasn't been checked against measurements. The work functions missed our check, on 24 clean faces of ten elements, in films of 1.5 nm or more, against Derry, Kern and Worth's recommended values (as arXiv:1902.07811 quotes them). On average r²SCAN's were 0.28 eV (5.9%) off, PBEsol's 0.20 eV (4.2%) and RPBE's 0.41 eV (8.7%), mostly too low, where our mark was 5%. Their changes between faces were 38 to 43% off, against a mark of 35%, though about 89% had the right sign.", "results": {"r²SCAN": {"ballistic_conductance_along": {"[001]": {"in_quanta_of_2e2_over_h_per_nm_of_width": 6.85, "per_area_of_the_cross_section_per_fOhm_m2": 0.537, "the_bulk's_per_fOhm_m2": 1.11, "over_the_bulk's": 0.482, "over_the_bare_film's": 0.589, "quanta_with_the_chemical_potential_shifted_by_eV": {"-0.2": 5.83, "-0.1": 6.66, "+0.1": 6.94, "+0.2": 7.32}, "conductivity_over_the_bulk's_if_all_states_had_one_lifetime": 0.248}, "[1-1-1]": {"in_quanta_of_2e2_over_h_per_nm_of_width": 6.89, "per_area_of_the_cross_section_per_fOhm_m2": 0.54, "the_bulk's_per_fOhm_m2": 0.955, "over_the_bulk's": 0.565, "over_the_bare_film's": 0.577, "quanta_with_the_chemical_potential_shifted_by_eV": {"-0.2": 6.15, "-0.1": 6.21, "+0.1": 7.23, "+0.2": 7.46}, "conductivity_over_the_bulk's_if_all_states_had_one_lifetime": 0.327}}, "density_of_states_at_the_chemical_potential_per_eV_and_atom_of_the_conductor": 0.365, "the_bulk's_density_of_states": 0.309, "mean_of_the_two_faces'_work_functions_eV": 4.49, "adsorption_energy_eV_per_atom": -0.92}, "PBEsol": {"lengths_scaled_by": 1.0025, "ballistic_conductance_along": {"[001]": {"in_quanta_of_2e2_over_h_per_nm_of_width": 6.64, "per_area_of_the_cross_section_per_fOhm_m2": 0.519, "the_bulk's_per_fOhm_m2": 1.14, "over_the_bulk's": 0.454, "over_the_bare_film's": 0.56, "quanta_with_the_chemical_potential_shifted_by_eV": {"-0.2": 6.08, "-0.1": 7.06, "+0.1": 7.01, "+0.2": 7.36}, "conductivity_over_the_bulk's_if_all_states_had_one_lifetime": 0.233}, "[1-1-1]": {"in_quanta_of_2e2_over_h_per_nm_of_width": 6.99, "per_area_of_the_cross_section_per_fOhm_m2": 0.546, "the_bulk's_per_fOhm_m2": 0.983, "over_the_bulk's": 0.556, "over_the_bare_film's": 0.564, "quanta_with_the_chemical_potential_shifted_by_eV": {"-0.2": 6.7, "-0.1": 6.56, "+0.1": 7.5, "+0.2": 7.7}, "conductivity_over_the_bulk's_if_all_states_had_one_lifetime": 0.336}}, "density_of_states_at_the_chemical_potential_per_eV_and_atom_of_the_conductor": 0.366, "the_bulk's_density_of_states": 0.327, "mean_of_the_two_faces'_work_functions_eV": 4.43, "adsorption_energy_eV_per_atom": -0.85}, "RPBE": {"lengths_scaled_by": 1.0202, "ballistic_conductance_along": {"[001]": {"in_quanta_of_2e2_over_h_per_nm_of_width": 6.54, "per_area_of_the_cross_section_per_fOhm_m2": 0.502, "the_bulk's_per_fOhm_m2": 1.13, "over_the_bulk's": 0.445, "over_the_bare_film's": 0.557, "quanta_with_the_chemical_potential_shifted_by_eV": {"-0.2": 6.23, "-0.1": 7.1, "+0.1": 7.1, "+0.2": 7.15}, "conductivity_over_the_bulk's_if_all_states_had_one_lifetime": 0.228}, "[1-1-1]": {"in_quanta_of_2e2_over_h_per_nm_of_width": 6.91, "per_area_of_the_cross_section_per_fOhm_m2": 0.531, "the_bulk's_per_fOhm_m2": 0.971, "over_the_bulk's": 0.547, "over_the_bare_film's": 0.55, "quanta_with_the_chemical_potential_shifted_by_eV": {"-0.2": 6.96, "-0.1": 6.63, "+0.1": 7.63, "+0.2": 7.74}, "conductivity_over_the_bulk's_if_all_states_had_one_lifetime": 0.344}}, "density_of_states_at_the_chemical_potential_per_eV_and_atom_of_the_conductor": 0.364, "the_bulk's_density_of_states": 0.335, "mean_of_the_two_faces'_work_functions_eV": 4.32, "adsorption_energy_eV_per_atom": -0.53}}, "agreement_on_the_conductance_per_area": {"[001]": {"range_across_methods_as_percent_of_their_mean": 7, "it_is": "below the bulk's in every method"}, "[1-1-1]": {"range_across_methods_as_percent_of_their_mean": 3, "it_is": "below the bulk's in every method"}}, "inside_the_film": {"about": "In r²SCAN. The shares of the conductance along [001] weigh each state by its projections on the atoms' spheres, which favour d orbitals.", "layers": 9, "spacings_of_the_top_layers_in_the_bulk_and_here_A": [[1.349, 1.356], [0.77, 0.925], [0.77, 0.86]], "the_cover": {"atoms_per_nm2": 4.9, "height_over_the_conductor's_highest_atom_A": -0.05, "bonds_within_1.25_times_its_shortest_A": {"Al": [1.81, 1.81, 1.83]}, "percent_of_the_conductance": 6.5}, "percent_of_the_conductance_by_layer_from_the_top": [["Al2", 7.2], ["Al", 1.9], ["Cu2", 22.7], ["Al", 6.1], ["Al2", 9.5], ["Al", 4.8], ["Cu2", 25.2], ["Al", 5.7], ["Al2", 10.5]]}, "structure_in_r²SCAN": {"repeat_A": [[4.7938, 0.0, 0.0], [2.3969, 4.2391, 0.0]], "currents'_directions": {"[001]": [1.0, 0.0, 0.0], "[1-1-1]": [0.492, -0.87, 0.0]}, "atoms_A": [["Al", 4.738, 3.493, 7.504], ["Al", -0.056, 0.756, 7.504], ["Al", 2.366, 2.124, 8.72], ["Cu", 3.55, 4.258, 9.647], ["Cu", 5.947, 4.23, 9.647], ["Al", 4.741, 2.124, 10.298], ["Al", 2.374, 3.477, 11.769], ["Al", 2.374, 0.772, 11.769], ["Al", 4.854, 2.124, 13.009], ["Cu", 6.046, 4.363, 13.869], ["Cu", 3.649, 4.125, 13.869], ["Al", 2.453, 2.124, 14.794], ["Al", 5.046, 3.684, 16.15], ["Al", 0.252, 0.564, 16.15], ["N", 1.161, 2.124, 16.095]]}, "run_times": ["r²SCAN relaxation of a bulk crystal, in VASP, 4 runs (1 to 6 atoms): 12 to 274 s each on 16 vCPUs (AMD EPYC).", "r²SCAN bands of a bulk crystal, in VASP (6 atoms): 454 s on 32 vCPUs (AMD EPYC).", "PBEsol relaxation of a bulk crystal, in VASP, 4 runs (1 to 6 atoms): 6 to 126 s each on 16 vCPUs (AMD EPYC).", "PBEsol bands of a bulk crystal, in VASP (6 atoms): 163 s on 32 vCPUs (AMD EPYC).", "RPBE relaxation of a bulk crystal, in VASP, 4 runs (1 to 6 atoms): 6 to 134 s each on 16 vCPUs (AMD EPYC).", "RPBE bands of a bulk crystal, in VASP (6 atoms): 176 s on 32 vCPUs (Intel Xeon).", "PBEsol relaxation of a film, in VASP, 9 runs (14 to 15 atoms): 106 to 1,837 s each on 16 vCPUs (AMD EPYC, Intel Xeon).", "r²SCAN relaxation of a film, in VASP, 2 runs (14 to 15 atoms): 891 to 2,909 s each on 16 vCPUs (AMD EPYC, Intel Xeon).", "r²SCAN single point of a film, in VASP, 5 runs (14 to 15 atoms): 429 to 1,896 s each on 16 vCPUs (AMD EPYC, Intel Xeon).", "r²SCAN bands of a film, in VASP, 2 runs (14 to 15 atoms): 2,071 to 2,291 s each on 16 vCPUs (AMD EPYC).", "r²SCAN single point of a bulk crystal, in VASP, 2 runs (1 to 6 atoms): 20 to 382 s each on 16 vCPUs (AMD EPYC).", "PBEsol bands of a film, in VASP, 2 runs (14 to 15 atoms): 735 to 941 s each on 16 vCPUs (AMD EPYC, Intel Xeon).", "PBEsol single point of a bulk crystal, in VASP, 2 runs (1 to 6 atoms): 5 to 424 s each on 16 vCPUs (AMD EPYC).", "RPBE bands of a film, in VASP, 2 runs (14 to 15 atoms): 593 to 791 s each on 16 vCPUs (AMD EPYC, Intel Xeon).", "RPBE single point of a bulk crystal, in VASP, 2 runs (1 to 6 atoms): 37 to 441 s each on 16 vCPUs (AMD EPYC).", "PBEsol relaxation of a film, in VASP, which ended unfinished, 5 runs (15 atoms): 2,495 to 3,501 s each on 16 vCPUs (AMD EPYC, Intel Xeon).", "r²SCAN relaxation of a molecule, in VASP, 2 runs (2 atoms): 21 to 35 s each on 16 vCPUs (AMD EPYC).", "r²SCAN single point of a molecule, in VASP (2 atoms): 20 s on 16 vCPUs (AMD EPYC).", "PBEsol single point of a film, in VASP (14 atoms): 319 s on 16 vCPUs (Intel Xeon).", "PBEsol relaxation of a molecule, in VASP, 2 runs (2 atoms): 8 to 25 s each on 16 vCPUs (AMD EPYC, Intel Xeon).", "PBEsol single point of a molecule, in VASP (2 atoms): 11 s on 16 vCPUs (AMD EPYC).", "RPBE single point of a film, in VASP (14 atoms): 185 s on 16 vCPUs (Intel Xeon).", "RPBE relaxation of a molecule, in VASP, 2 runs (2 atoms): 7 to 18 s each on 16 vCPUs (AMD EPYC, Intel Xeon).", "RPBE single point of a molecule, in VASP (2 atoms): 19 s on 16 vCPUs (AMD EPYC)."]}